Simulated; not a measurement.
{"what": "Decomposition of cyclo[CH(CH(CH3)2)CH2CH2CH(CH3)CH2CH2] in the gas", "formula": "C10H20", "about": "The first step by which one uncharged molecule falls into two, in the gas, which competes with atomic layer deposition. Routes of several steps, chains of radicals, reactions between molecules and those on surfaces weren't searched, and any of them can be far faster. The molecule is a precursor, a co-reactant or a possible by-product of a cycle that deposits a conductor, and may never have been made. Formulas show which atoms are joined, and no multiple bonds.", "method": {"program": "The DFT code, in Gaussian basis sets, with all electrons and scalar relativity (X2C), but for the values that are marked as in plane waves.", "search": "The learned potential OrbMol-v2 searched each species' shapes, conformers and spins. It also ranked the breaking of every bond outside a ring, and the usual eliminations, in which an atom or group moves through a ring of up to six to another that then leaves. It sought the saddles of up to six with low products. DFT followed the loss of each ligand from a metal, and what the potential found likeliest of the rest. Retro-ene steps, those that break two bonds of a ring, and most within one alkyl group weren't searched.", "structures": "The lowest few forms of each low spin, and the saddles, were relaxed in PBE0-D3(BJ), which also gave the harmonic vibrations. That used x2c-TZVPPall on C and H, and the energies' basis on other atoms.", "energies": "Single points on those structures, each with a search for lower electronic states, in x2c-TZVPPall (quadruple zeta from K on) with added diffuse functions, and with no counterpoise correction. Open shells are unrestricted, and so is a singlet where that lowers it. Each species has the spin that is lowest in ωB97M-V, which is the main method, and a saddle has the molecule's. ωB97M(2) is a double hybrid, which can fail badly for a partly filled d shell.", "CCSD(T)": "On restricted Hartree–Fock orbitals, in x2c-TZVPPall, plus MP2's change on going to x2c-QZVPPall with added diffuse functions. Hf to Hg instead have cc-pwCVTZ-PP and cc-pwCVQZ-PP, with core potentials. The valence is correlated, with any shells just under it. It isn't extrapolated to a complete basis.", "plane_waves": "Four functionals that are used on metals' surfaces are shown for comparison, and enter no rate. They are PAW single points on the same structures and spins, with 10 Å or more between periodic images, and cutoffs centred on 510 or 570 eV. RPBE has no dispersion, and optB88-vdW is close kin to rev-vdW-DF2, so their agreement shows little.", "thermal_terms": "An ideal gas of rigid rotors with unscaled harmonic vibrations, in one conformer. The entropy of modes under about 100 cm⁻¹ is damped by Grimme's formula. All the methods share these terms, and the spin–orbit shift.", "charges_and_bond_orders": "Intrinsic charges come from the DFT code's own form of intrinsic atomic orbitals, and bond orders are Wiberg–Mayer indices in similar orbitals.", "rates": "A channel with a saddle has transition-state theory's rate, with no tunnelling. One without is a rough ceiling, as no path was calculated: the equilibrium constant, times the rate at which its products would rejoin at every collision of hard spheres 5 Å across. That ceiling and kT/h cap every channel. A barrier to rejoining, a change of spin or the need to line up can make the real rate lower by powers of ten. Each is then slowed to 100 Pa of N2 by Lindemann and Hinshelwood's formula, with strong collisions and harmonic states. They're forward rates alone, and an error of 10 kJ/mol changes one 8-fold at 300 °C. The shared entropies' error can be tenfold too, and isn't in the spread."}, "check_against_measurements": "On 36 measured main-group bond enthalpies (nearly all to H, halogens or alkyls, and none of them to Ga or In), ωB97M-V is off by a mean of 10 kJ/mol (3.1%), and passes the marks that were set beforehand. Those had too few cases like this molecule's fastest channel to check it. Against 5 measured rates of silanes' and aluminium alkyls' eliminations at high pressure, the rates were off by a mean factor of 18.1 in ωB97M-V, 19.8 in PBE0-D3(BJ) and 86.0 in r²SCAN-D4. As free-energy barriers, in ωB97M-V, 8 differences between them of over 0.2 eV (0.68 on average) were 29% off, and 100% had the right sign. So ωB97M-V missed our pass mark (tenfold, with differences under 50% off and 85% right in sign). No transition metal's rate was checked, nor the slowing at low pressure.", "searched": {"starts_of_the_molecule": 24, "channels_ranked_by_the_learned_potential": 16, "saddles_sought": 6, "saddles_that_it_found": 4}, "doubts": ["A molecule with a ring or a multiple bond often falls apart fastest by a shift of hydrogen, a retro-ene step or its ring's opening, which the total lacks.", "Some of these results are doubtful; see the notes after them."], "channels": [{"reaction": "cyclo[CH(CH(CH3)2)CH2CH2CH(CH3)CH2CH2] → cyclo[CH(CH3)CH2CH2CHCH2CH2] + CH3CHCH3", "how": "a covalent bond breaks", "products_less_the_molecule": {"enthalpy_at_298_K_kJ_per_mol": {"ωB97M-V": 346.8, "PBE0-D3(BJ)": 324.9, "r²SCAN-D4": 299.3, "ωB97M(2)": 355.7, "CCSD(T)": 351.1}, "agreement": "They agree on its sign, and span 56 kJ/mol, or 16% of ωB97M-V's.", "the_same_in_plane_waves": {"rev-vdW-DF2": 326.4, "r²SCAN+rVV10": 302.1, "optB88-vdW": 321.7, "RPBE": 262.0}, "PBE0-D3(BJ)_entropy_at_298_K_and_1_bar_J_per_mol_K": 220}, "ceiling_on_the_forward_rate_at_300_°C": {"log10_per_s_in_100_Pa_of_N2": {"ωB97M-V": -10.1, "PBE0-D3(BJ)": -8.1, "r²SCAN-D4": -5.8, "ωB97M(2)": -10.9, "CCSD(T)": -10.5}, "in_ωB97M-V": {"at_high_pressure": {"log10_per_s": -10.1, "Arrhenius_energy_kJ_per_mol": 348, "log10_of_the_prefactor_per_s": 21.6}, "log10_of_the_share_of_10_Pa_of_this_reactant_that_this_step_alone_would_split_at_equilibrium": -8.0}}}, {"reaction": "cyclo[CH(CH(CH3)2)CH2CH2CH(CH3)CH2CH2] → cyclo[CH(CH3)CH2CH2CH(CHCH3)CH2CH2] + CH3", "how": "a covalent bond breaks", "products_less_the_molecule": {"enthalpy_at_298_K_kJ_per_mol": {"ωB97M-V": 359.3, "PBE0-D3(BJ)": 344.9, "r²SCAN-D4": 317.7, "ωB97M(2)": 365.7, "CCSD(T)": 358.3}, "agreement": "They agree on its sign, and span 48 kJ/mol, or 13% of ωB97M-V's.", "the_same_in_plane_waves": {"rev-vdW-DF2": 347.6, "r²SCAN+rVV10": 319.8, "optB88-vdW": 340.4, "RPBE": 302.5}, "PBE0-D3(BJ)_entropy_at_298_K_and_1_bar_J_per_mol_K": 193}, "ceiling_on_the_forward_rate_at_300_°C": {"log10_per_s_in_100_Pa_of_N2": {"ωB97M-V": -12.6, "PBE0-D3(BJ)": -11.3, "r²SCAN-D4": -8.8, "ωB97M(2)": -13.2, "CCSD(T)": -12.5}, "in_ωB97M-V": {"at_high_pressure": {"log10_per_s": -12.6, "Arrhenius_energy_kJ_per_mol": 360, "log10_of_the_prefactor_per_s": 20.2}, "log10_of_the_share_of_10_Pa_of_this_reactant_that_this_step_alone_would_split_at_equilibrium": -9.3}}}, {"reaction": "cyclo[CH(CH(CH3)2)CH2CH2CH(CH3)CH2CH2] → cyclo[C(CH3)CH2CH2CH(CH(CH3)2)CH2CH] + H2", "how": "an elimination", "products_less_the_molecule": {"enthalpy_at_298_K_kJ_per_mol": {"ωB97M-V": 109.5, "PBE0-D3(BJ)": 115.2, "r²SCAN-D4": 104.1, "ωB97M(2)": 110.4, "CCSD(T)": 106.5}, "agreement": "They agree on its sign, and span 11 kJ/mol, or 10% of ωB97M-V's.", "the_same_in_plane_waves": {"rev-vdW-DF2": 92.4, "r²SCAN+rVV10": 105.8, "optB88-vdW": 90.6, "RPBE": 73.9}, "PBE0-D3(BJ)_entropy_at_298_K_and_1_bar_J_per_mol_K": 136}, "saddle": "In 24 tries the learned potential found no saddle that joins these, which doesn't show that there is none. It has no rate."}, {"reaction": "cyclo[CH(CH(CH3)2)CH2CH2CH(CH3)CH2CH2] → cyclo[CH(CH(CH3)2)CH2CH2CH(CH3)CHCH] + H2", "how": "an elimination", "products_less_the_molecule": {"enthalpy_at_298_K_kJ_per_mol": {"ωB97M-V": 118.4, "PBE0-D3(BJ)": 126.4, "r²SCAN-D4": 115.3, "ωB97M(2)": 118.5, "CCSD(T)": 114.1}, "agreement": "They agree on its sign, and span 12 kJ/mol, or 10% of ωB97M-V's.", "the_same_in_plane_waves": {"rev-vdW-DF2": 102.5, "r²SCAN+rVV10": 117.0, "optB88-vdW": 99.9, "RPBE": 86.7}, "PBE0-D3(BJ)_entropy_at_298_K_and_1_bar_J_per_mol_K": 133}, "saddle": "The learned potential found a saddle, but neither PBE0-D3(BJ) nor ωB97M-V gave one from it that joins these. It has no rate."}], "these_channels_together": {"conditions": "10 Pa of the vapour in 100 Pa of N2. In ωB97M-V at 300 °C the fastest is cyclo[CH(CH(CH3)2)CH2CH2CH(CH3)CH2CH2] → cyclo[CH(CH3)CH2CH2CHCH2CH2] + CH3CHCH3, which has only a ceiling. It's for single molecules, with no oligomer counted.", "fastest_of_them_at_300_°C": "the same in every method", "log10_of_the_ceiling_on_the_forward_rate_per_s": {"100 °C": {"ωB97M-V": -27.1, "PBE0-D3(BJ)": -24.0, "r²SCAN-D4": -20.5, "ωB97M(2)": -28.4, "CCSD(T)": -27.7}, "200 °C": {"ωB97M-V": -16.8, "PBE0-D3(BJ)": -14.4, "r²SCAN-D4": -11.6, "ωB97M(2)": -17.8, "CCSD(T)": -17.3}, "300 °C": {"ωB97M-V": -10.1, "PBE0-D3(BJ)": -8.1, "r²SCAN-D4": -5.8, "ωB97M(2)": -10.9, "CCSD(T)": -10.5}, "400 °C": {"ωB97M-V": -5.4, "PBE0-D3(BJ)": -3.7, "r²SCAN-D4": -1.7, "ωB97M(2)": -6.1, "CCSD(T)": -5.7}}, "spread_across_methods_in_powers_of_ten": {"100 °C": 7.9, "200 °C": 6.2, "300 °C": 5.1, "400 °C": 4.4}, "°C_at_which_the_ceiling_on_the_forward_rate_reaches_0.01_per_s": {"ωB97M-V": 500, "PBE0-D3(BJ)": 450, "r²SCAN-D4": 390, "ωB97M(2)": 515, "CCSD(T)": 505}, "°C_at_which_cyclo[CH(CH(CH3)2)CH2CH2CH(CH3)CH2CH2] → cyclo[CH(CH3)CH2CH2CHCH2CH2] + CH3CHCH3_alone_would_split_1%_of_10_Pa_of_its_reactant_at_equilibrium": {"ωB97M-V": 645, "PBE0-D3(BJ)": 585, "r²SCAN-D4": 520, "ωB97M(2)": 665, "CCSD(T)": 655}}, "species": [{"species": "cyclo[CH(CH(CH3)2)CH2CH2CH(CH3)CH2CH2]", "spin_in_ωB97M-V": "singlet", "in_PBE0-D3(BJ)": {"bond_lengths_Å": {"C–H": [1.09, 1.1], "C–C": [1.52, 1.53, 1.54]}, "dipole_moment_D": 0.1, "highest_filled_level_eV": -8.0, "orbital_gap_eV": 7.84, "zero_point_energy_kJ_per_mol": 743.6, "entropy_at_298_K_J_per_mol_K": 419, "atoms_Å": "C 0.000 0.000 0.000; H -0.041 -0.456 0.992; H 0.898 -0.367 -0.502; H 0.113 1.080 0.136; C -1.250 -0.309 -0.804; H -1.327 -1.399 -0.918; C -2.510 0.162 -0.087; H -2.417 1.233 0.129; H -2.590 -0.337 0.883; C -3.764 -0.098 -0.911; H -3.872 -1.179 -1.052; H -4.652 0.225 -0.365; C -3.700 0.556 -2.293; H -4.577 0.222 -2.864; C -3.778 2.092 -2.250; H -2.916 2.473 -1.690; C -3.722 2.697 -3.647; H -2.773 2.504 -4.148; H -4.521 2.291 -4.276; H -3.855 3.780 -3.603; C -5.037 2.571 -1.538; H -5.054 2.289 -0.485; H -5.115 3.660 -1.586; H -5.931 2.155 -2.011; C -2.450 0.028 -3.001; H -2.565 -1.054 -3.131; H -2.362 0.445 -4.006; C -1.179 0.289 -2.205; H -0.314 -0.120 -2.736; H -1.001 1.368 -2.123"}}, {"species": "cyclo[CH(CH3)CH2CH2CHCH2CH2]", "spin_in_ωB97M-V": "doublet", "in_PBE0-D3(BJ)": {"bond_lengths_Å": {"C–H": [1.08, 1.09, 1.1], "C–C": [1.48, 1.52, 1.53]}, "atoms_Å": "C 0.000 0.000 0.000; H -0.427 -0.142 0.997; H 0.226 1.063 -0.116; H 0.943 -0.551 -0.039; C -0.966 -0.481 -1.068; H -0.503 -0.322 -2.052; C -1.257 -1.970 -0.925; H -0.322 -2.539 -0.951; H -1.705 -2.144 0.060; C -2.208 -2.476 -2.008; H -1.659 -2.483 -2.967; H -2.487 -3.516 -1.820; C -3.413 -1.619 -2.133; H -4.345 -2.050 -2.478; C -3.244 -0.145 -2.120; H -4.208 0.357 -2.006; H -2.847 0.189 -3.095; C -2.270 0.309 -1.034; H -2.734 0.171 -0.051; H -2.063 1.378 -1.139"}}, {"species": "CH3CHCH3", "spin_in_ωB97M-V": "doublet", "in_PBE0-D3(BJ)": {"bond_lengths_Å": {"C–H": [1.08, 1.09, 1.1], "C–C": [1.48]}, "atoms_Å": "C 0.000 0.000 0.000; H 0.983 -0.207 -0.439; H -0.276 -0.847 0.629; H 0.144 0.864 0.668; C -1.012 0.274 -1.046; H -2.031 -0.060 -0.892; C -0.725 1.225 -2.144; H -0.681 2.265 -1.784; H -1.482 1.189 -2.928; H 0.250 1.025 -2.601"}}, {"species": "CH3", "spin_in_ωB97M-V": "doublet", "in_PBE0-D3(BJ)": {"bond_lengths_Å": {"C–H": [1.08]}, "atoms_Å": "C 0.000 0.000 0.000; H 0.208 0.568 0.894; H -0.318 -1.029 0.076; H 0.110 0.460 -0.970"}}, {"species": "cyclo[CH(CH3)CH2CH2CH(CHCH3)CH2CH2]", "spin_in_ωB97M-V": "doublet", "in_PBE0-D3(BJ)": {"bond_lengths_Å": {"C–H": [1.08, 1.09, 1.1], "C–C": [1.48, 1.49, 1.52, 1.53]}, "atoms_Å": "C 0.000 0.000 0.000; H 0.941 0.461 0.327; H -0.603 -0.123 0.910; H -0.519 0.717 -0.636; C 0.234 -1.286 -0.697; H -0.184 -1.434 -1.686; C 1.147 -2.325 -0.145; H 2.178 -1.938 -0.214; C 1.077 -3.625 -0.944; H 1.232 -3.415 -2.007; H 1.897 -4.280 -0.631; C -0.247 -4.347 -0.736; H -0.258 -5.284 -1.302; H -1.065 -3.735 -1.134; C -0.523 -4.628 0.736; H 0.271 -5.294 1.103; C -1.858 -5.324 0.929; H -2.043 -5.548 1.983; H -2.677 -4.691 0.576; H -1.902 -6.264 0.373; C -0.445 -3.335 1.539; H -1.264 -2.677 1.224; H -0.604 -3.546 2.600; C 0.883 -2.621 1.338; H 1.695 -3.251 1.717; H 0.913 -1.697 1.919"}}, {"species": "cyclo[CH(CH(CH3)2)CH2CH2CH(CH3)CHCH]", "spin_in_ωB97M-V": "singlet", "in_PBE0-D3(BJ)": {"bond_lengths_Å": {"C–H": [1.09, 1.1], "C–C": [1.33, 1.5, 1.52, 1.54]}, "atoms_Å": "C 0.000 0.000 0.000; H -0.219 0.858 -0.641; H 0.090 0.363 1.026; H 0.969 -0.406 -0.300; C -1.094 -1.052 -0.122; H -0.833 -1.880 0.553; C -2.421 -0.504 0.312; H -2.422 0.137 1.190; C -3.563 -0.739 -0.324; H -4.476 -0.275 0.041; C -3.699 -1.626 -1.525; H -3.812 -0.973 -2.404; C -4.994 -2.455 -1.452; H -5.805 -1.727 -1.323; C -5.256 -3.210 -2.746; H -5.233 -2.542 -3.610; H -4.511 -3.992 -2.907; H -6.235 -3.693 -2.722; C -5.034 -3.396 -0.256; H -4.311 -4.208 -0.363; H -4.811 -2.871 0.675; H -6.022 -3.851 -0.160; C -2.434 -2.454 -1.726; H -2.435 -2.910 -2.718; H -2.414 -3.273 -1.000; C -1.189 -1.603 -1.539; H -1.217 -0.761 -2.240; H -0.289 -2.178 -1.774"}}, {"species": "H2", "spin_in_ωB97M-V": "singlet", "in_PBE0-D3(BJ)": {"bond_lengths_Å": {"H–H": [0.74]}, "atoms_Å": "H 0.000 0.000 0.000; H -0.017 0.678 -0.309"}}, {"species": "cyclo[C(CH3)CH2CH2CH(CH(CH3)2)CH2CH]", "spin_in_ωB97M-V": "singlet", "in_PBE0-D3(BJ)": {"bond_lengths_Å": {"C–H": [1.09, 1.1], "C–C": [1.33, 1.49, 1.5, 1.52, 1.53]}, "atoms_Å": "C 0.000 0.000 0.000; H -0.554 0.077 -0.936; H 0.929 0.571 -0.101; H 0.292 -1.046 0.138; C -0.804 0.486 1.161; C -2.034 0.975 1.025; H -2.462 1.044 0.028; C -2.897 1.427 2.159; H -2.996 2.522 2.136; H -3.909 1.042 2.003; C -2.376 0.996 3.528; H -2.560 -0.083 3.631; C -3.112 1.699 4.676; H -2.863 2.767 4.613; C -4.625 1.562 4.555; H -5.122 2.026 5.410; H -4.916 0.507 4.537; H -5.015 2.032 3.653; C -2.669 1.188 6.041; H -1.610 1.361 6.232; H -2.854 0.113 6.126; H -3.229 1.682 6.837; C -0.869 1.217 3.567; H -0.669 2.281 3.394; H -0.461 0.976 4.549; C -0.154 0.394 2.508; H 0.891 0.713 2.426; H -0.112 -0.660 2.814"}}], "relaxed_again_in_plane_waves": {"method": "From the same search, relaxed in rev-vdW-DF2 with the spin held, and with vibrations by finite differences. Its entropy is harmonic, at 1 bar, with softer modes raised to 50 cm⁻¹.", "species": [{"species": "cyclo[CH(CH(CH3)2)CH2CH2CH(CH3)CH2CH2]", "in_rev-vdW-DF2": {"spin": "singlet", "entropy_at_298_K_J_per_mol_K": 427, "wavenumbers_cm⁻¹_(imaginary_as_negative)": "32 80 168 210 212 226 237 294 327 357 389 396 404 430 483 485 618 761 769 775 847 860 899 908 918 941 942 957 962 1005 1037 1065 1076 1085 1086 1150 1151 1153 1191 1228 1244 1263 1280 1291 1294 1309 1324 1327 1328 1343 1349 1350 1364 1372 1428 1433 1436 1441 1445 1448 1449 1453 1454 1472 2875 2882 2907 2909 2917 2920 2923 2929 2930 2936 2950 2955 2978 2980 2991 2991 2998 3000 3016 3018"}}]}, "notes_on_the_results": {"doubts": ["The total lacks cyclo[CH(CH(CH3)2)CH2CH2CH(CH3)CH2CH2] → cyclo[C(CH3)CH2CH2CH(CH(CH3)2)CH2CH] + H2, which has no rate but may be faster.", "The total lacks cyclo[CH(CH(CH3)2)CH2CH2CH(CH3)CH2CH2] → cyclo[CH(CH(CH3)2)CH2CH2CH(CH3)CHCH] + H2, which has no rate but may be faster."]}, "run_times": ["search over shapes, conformers and spins, with the learned potential OrbMol-v2, 4 runs (26 to 30 atoms): 61 to 134 s each on 16 vCPUs (AMD EPYC).", "rev-vdW-DF2 relaxations and vibrations in plane waves, in the DFT code (30 atoms): 1,497 s on 16 vCPUs (AMD EPYC).", "single points in four functionals in plane waves, in the DFT code, 4 runs (28 to 30 atoms): 93 to 199 s each on 16 vCPUs (AMD EPYC).", "PBE0-D3(BJ) relaxations and vibrations, in the DFT code, 3 runs (28 to 30 atoms): 62 to 115 s each on 16 vCPUs (AMD EPYC).", "single points in four functionals, with PBE0's charges and bond orders, in the DFT code, 3 runs (28 to 30 atoms): 69 to 95 s each on 16 vCPUs (AMD EPYC).", "survey of the ways to fall apart, with the learned potential OrbMol-v2 (30 atoms): 78 s on 16 vCPUs (AMD EPYC).", "CCSD(T) in a triple-zeta basis, and MP2 in a quadruple-zeta one, in the DFT code, 3 runs (28 to 30 atoms): 29 to 30 s each on one H200.", "search over shapes, conformers and spins, with the learned potential OrbMol-v2, 4 runs (2 to 20 atoms): 13 to 21 s each on 4 vCPUs (AMD EPYC).", "PBE0-D3(BJ) relaxations and vibrations, in the DFT code, 2 runs (20 to 26 atoms): 81 to 232 s each on 8 vCPUs (AMD EPYC).", "single points in four functionals, with PBE0's charges and bond orders, in the DFT code, 2 runs (20 to 26 atoms): 73 to 132 s each on 8 vCPUs (AMD EPYC).", "CCSD(T) in a triple-zeta basis, and MP2 in a quadruple-zeta one, in the DFT code, in which at least one calculation stopped for want of memory (20 atoms): 129 s on 16 vCPUs (AMD EPYC).", "CCSD(T) in a triple-zeta basis, and MP2 in a quadruple-zeta one, in the DFT code (20 atoms): 628 s on 32 vCPUs (AMD EPYC).", "single points in four functionals in plane waves, in the DFT code, 5 runs (2 to 26 atoms): 44 to 280 s each on 8 vCPUs (AMD EPYC).", "PBE0-D3(BJ) relaxations and vibrations, in the DFT code, 3 runs (2 to 10 atoms): 4 to 48 s each on 4 vCPUs (AMD EPYC).", "single points in four functionals, with PBE0's charges and bond orders, in the DFT code, 3 runs (2 to 10 atoms): 6 to 55 s each on 4 vCPUs (AMD EPYC).", "CCSD(T) in a triple-zeta basis, and MP2 in a quadruple-zeta one, in the DFT code (10 atoms): 39 s on 8 vCPUs (AMD EPYC).", "CCSD(T) in a triple-zeta basis, and MP2 in a quadruple-zeta one, in the DFT code, 2 runs (2 to 4 atoms): 3 to 4 s each on 4 vCPUs (AMD EPYC).", "CCSD(T) in a triple-zeta basis, and MP2 in a quadruple-zeta one, in the DFT code (26 atoms): 61 s on one H100.", "search for a saddle point, with the learned potential OrbMol-v2, 6 runs (30 atoms): 335 to 986 s each on 16 vCPUs (AMD EPYC).", "PBE0-D3(BJ) saddle search and vibrations, in the DFT code (30 atoms): 704 s on 16 vCPUs (AMD EPYC).", "ωB97M-V saddle search, relaxations and vibrations, in the DFT code (30 atoms): 138 s on 16 vCPUs (AMD EPYC)."]}